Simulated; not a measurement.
{"formula": "La2GaSi3", "space_group": "Pmm2", "property": "Bader charges", "method": {"name": "r²SCAN, with Bader's analysis of the density", "program": "our DFT code", "known_error": "In our tests on over 100 crystals, our DFT code's and VASP's mean charges of an element differed by 0.01 e in the median, and by about 0.3 e at most, in perchlorates, where our DFT code's match a calculation with all the electrons."}, "notes": ["Sites are numbered by element in the order of the structure's list, and are given only where an element's atoms differ by 0.05 e or more.", "A Bader charge is not an oxidation state: in a salt it's usually smaller, and in an alloy it also counts how the atoms share the space.", "Our own script averages the atoms' charges, and gives any maximum of the density on a bond between two like atoms of a non-metal or metalloid to those atoms.", "Electrons between the atoms, as in an electride, count as an atom's unless the density has a maximum there."], "structure": {"cell": {"a": 4.199, "b": 4.444, "c": 7.109}, "sites": [["La", "1a", 0, 0, 0], ["La", "1c", 0.5, 0, 0.4884], ["Ga", "1b", 0, 0.5, 0.6605], ["Si", "1b", 0, 0.5, 0.3211], ["Si", "1d", 0.5, 0.5, 0.1663], ["Si", "1d", 0.5, 0.5, 0.8332]], "relaxed_in": "r²SCAN", "starting_structure": "a calculated one from the Alexandria database"}, "values": {"mean_charges_e": {"La": 1.39, "Ga": -0.5, "Si": -0.76}, "charges_of_unlike_sites_e": {"Si1": -0.75, "Si2": -0.72, "Si3": -0.81}, "mean_basin_volumes_Å3": {"La": 23.0, "Ga": 20.8, "Si": 22.0}}, "ground_state": {"method": "r²SCAN", "program": "our DFT code", "energy_above_hull_meV_per_atom": 27, "magnetic_order": "none"}, "run_times": {"this_property": ["Our DFT code, r²SCAN single point with Bader charges (6 atoms, 640 k-points): 30 s on 4 vCPUs (AMD EPYC)."]}}